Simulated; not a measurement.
{"formula": "Cs8As2Te", "space_group": "Immm", "property": "electric field gradients and quadrupole couplings", "method": {"name": "r²SCAN+rVV10", "program": "dft", "known_error": "In our tests on 74 crystals, 83 quadrupole couplings of various elements lay typically 10% from the measured ones, and within 25% four times in five, though small ones can be far off."}, "notes": ["The gradients are for atoms at rest. Vzz is the tensor's principal value of largest size. A coupling is the size of eQVzz/h, for the isotope's tabulated quadrupole moment Q (Stone, IAEA, INDC(NDS)-0833, 2021). A site's number counts its element's sites in the structure's order.", "Spin–orbit coupling is left out, which can move the gradients at and beside Te. In our tests it moved some heavy elements' by next to nothing, and Bi's in Bi₂Se₃ by over half.", "The remaining notes are on the crystal's structure and ground state.", "Without spin–orbit coupling, a narrow gap in r²SCAN+rVV10 of a compound of Sb, Te, Hg or Tl can be too wide as well as too narrow."], "caution": "Some of these results are doubtful; see the notes after them.", "values": {"sites": {"Cs1": {"Vzz_1e21_V_per_m2": -4.51, "asymmetry": 0.83, "isotope": "133Cs", "quadrupole_coupling_size_MHz": 0.374, "highest_NQR_line_MHz": 0.074}, "Cs2": {"Vzz_1e21_V_per_m2": 6.17, "asymmetry": 0.66, "isotope": "133Cs", "quadrupole_coupling_size_MHz": 0.512, "highest_NQR_line_MHz": 0.105}, "Cs3": {"Vzz_1e21_V_per_m2": 4.54, "asymmetry": 0.37, "isotope": "133Cs", "quadrupole_coupling_size_MHz": 0.377, "highest_NQR_line_MHz": 0.08}, "As": {"Vzz_1e21_V_per_m2": -4.04, "asymmetry": 0.16, "Vzz_axis": "along a", "isotope": "75As", "quadrupole_coupling_size_MHz": 30.4, "highest_NQR_line_MHz": 15.3}, "Te": {"Vzz_1e21_V_per_m2": 6.37, "asymmetry": 0.65}}}, "structure": {"cell": {"a": 5.966, "b": 9.212, "c": 18.037}, "sites": [["Cs", "4g", 0, 0.2923, 0], ["Cs", "4i", 0, 0, 0.1663], ["Cs", "8l", 0, 0.2252, 0.3413], ["As", "4j", 0.5, 0, 0.3173], ["Te", "2b", 0, 0.5, 0.5]], "relaxed_in": "r²SCAN+rVV10", "starting_structure": "a calculated one from the Alexandria database"}, "ground_state": {"method": "r²SCAN+rVV10", "program": "dft", "energy_above_hull_meV_per_atom": 0, "magnetic_order": "none"}, "notes_on_the_results": {"notes": ["By Löwdin's projections, As's p orbital along the axis of Vzz holds 1.32 electrons, and the two across it 1.29 each on average. These counts move charge from anions to cations, so they compare only between sites with like neighbours, and to about 0.03 electron. In our tests an imbalance of under 0.2 electron followed the gradient poorly.", "Where the asymmetry is near 1, Vzz's sign and axis say little."]}, "run_times": {"this_property": ["r²SCAN+rVV10 single point with electric field gradients (11 atoms, 80 k-points): 48 s on 4 vCPUs (Intel Xeon).", "r²SCAN+rVV10 single point (11 atoms, 80 k-points): 90 s on 4 vCPUs (Intel Xeon).", "Together these used 9.2 vCPU-minutes."]}}